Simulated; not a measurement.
{"formula": "La3RhIn", "space_group": "C2/m", "property": "Bader charges", "method": {"name": "r²SCAN, with Bader's analysis of the density", "program": "our DFT code", "known_error": "In our tests on over 100 crystals, our DFT code's and VASP's mean charges of an element differed by 0.01 e in the median, and by about 0.3 e at most, in perchlorates, where our DFT code's match a calculation with all the electrons."}, "notes": ["Sites are numbered by element in the order of the structure's list, and are given only where an element's atoms differ by 0.05 e or more.", "A Bader charge is not an oxidation state: in a salt it's usually smaller, and in an alloy it also counts how the atoms share the space.", "Our own script averages the atoms' charges, and gives any maximum of the density on a bond between two like atoms of a non-metal or metalloid to those atoms.", "The remaining notes are on the crystal's structure and ground state.", "r²SCAN can give a metal moments that are too large, or that the real one lacks, and can choose the wrong order."], "caution": "Some of these results are doubtful; see the notes after them.", "structure": {"cell": {"a": 16.056, "b": 4.255, "c": 10.927, "beta": 123.03}, "sites": [["La", "4i", 0.097, 0, 0.4551], ["La", "4i", 0.3337, 0, 0.1902], ["La", "4i", 0.3607, 0, 0.7848], ["Rh", "4i", 0.2695, 0, 0.4161], ["In", "4i", 0.0656, 0, 0.9278]], "relaxed_in": "r²SCAN", "starting_structure": "a calculated one from the Alexandria database"}, "values": {"mean_charges_e": null}, "ground_state": {"method": "r²SCAN", "program": "our DFT code", "energy_above_hull_meV_per_atom": 74, "magnetic_order": "antiferromagnetic"}, "notes_on_the_results": {"notes": ["A run for this analysis departs from the ground state's: a moment differs by 0.17 μB. So one of the two isn't converged, or they are in different states. For that reason its figures, which follow, don't count as the crystal's values.", "Bader charges, in e, as each element's mean: La +1.01, Rh −1.61 and In −1.41.", "Where an element's atoms differ, their charges by site are: La1 +0.86, La2 +0.96 and La3 +1.20.", "The atoms' regions have mean volumes, in Å³, of: La 29.6, Rh 27.8 and In 39.8.", "The remaining notes are on the crystal's structure and ground state.", "Against the structure on which the magnetic orders were first compared, the lowest one's relaxation strains the crystal by up to 1.4%."]}, "run_times": {"this_property": ["Our DFT code, r²SCAN single point with Bader charges, 2 runs (20 atoms, 160 k-points, spin-polarised): 6.0 to 11 min each on 16 vCPUs (AMD EPYC)."]}}